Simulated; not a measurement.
{"material": "CrB on SiGe(110)", "family": "metallic compounds on silicon and germanium", "design": {"semiconductor": "SiGe", "face": "(110)", "contact": "CrB"}, "name": "CrB on SiGe(110)", "semiconductor": "SiGe", "semiconductor_face": "(110)", "contact": "CrB", "contact_structure": "relaxed from COD 9008948", "contact_space_group": "Cmcm", "spin": "none, so any magnetic order is left out", "terminating_element": null, "segregated_element": null, "method": "Periodic cells of alternating semiconductor and contact, each with two interfaces and its own orientation of the contact, which takes the strain. The learned potential PET-MAD chose each cell's endings and arrangement. Our DFT code then relaxed all but the semiconductor's middle in r²SCAN (PAW, 480 eV). A barrier joins r²SCAN's Fermi level to the bulk's HSE06 band edges through the electrostatic potential in that middle, with spin–orbit coupling in the valence edge. It and the interface energy are means of the cell's two interfaces. The interface energy is against the bulk semiconductor and the strained contact, whose strain energy is the learned potential's, at the chemical potentials given, which are in the middle of any range that is left free, and against the pure element for any added atoms. That with no reservoir has each cell at the potentials that favour it least, of those that the two crystals allow. A relaxation has settled once its forces are under 0.12 eV/Å and the next step promises under 0.03 eV, or once they are under 0.35 eV/Å and two steps have gained under 0.03 eV.", "check_against_measurements": {"summary": "This method failed its comparison with measurements on such contacts. Against published barriers of 12 compound contacts on Si and Ge, half of them sputtered nitrides and most with one reading, it was 0.30 eV off (root mean square). The difference between two contacts was 0.36 eV off, which is worse than the 0.26 eV of predicting none, and had the right sign in only 7 of 18 pairs that differ by 0.2 eV or more. Three of the nitrides, including the worst miss, had an amorphous layer at the interface, which the calculation lacks, but it fails without them too. SiGe and interface energies are unchecked. So these values are this method's, and aren't known to be a real contact's.", "properties": {}}, "notes": ["every interface is clean and at 0 K; the search lets the outer 3 to 4 Å of each crystal mix, which for a reactive metal can take up most or all of the contact, as that may be only 11 Å thick", "the search is short and can miss the lowest arrangement, and the barriers have no image lowering or band bending", "the k-mesh is shifted to leave out the zone's centre, so states at a band's very edge aren't sampled; a negative barrier means that the Fermi level lies in the band, and its size is rough", "VASP supplied the band edges' small steps from the k-mesh to the true extrema, and the spin–orbit shift", "SiGe is an ordered crystal, which stands for the alloy with equal parts"], "electron_barrier_eV": 0.59, "hole_barrier_eV": 0.45, "hse06_band_gap_eV": 1.03, "interface_energy_J_per_m2": 1.76, "interface_energy_with_no_reservoir_J_per_m2": 1.76, "values_are": "means over the cells", "cells_without_a_result": 0, "barrier_standard_error_eV": 0.1, "barrier_standard_error_is": "from the 0.14 eV by which such a contact's cells usually scatter", "chemical_potentials_against_the_elements_eV": {"Si": 0.01, "Ge": 0.01, "Cr": -0.54, "B": -0.54}, "cells": [{"contact_face": "(010)", "contact_strains_percent": [1.3, -4.4], "area_angstrom2": 65.2, "formula": "B64Cr64Ge40Si40", "electron_barrier_eV": 0.6, "hole_barrier_eV": 0.43, "interface_energy_J_per_m2": 1.58, "k_mesh": [6, 2, 1], "largest_force_eV_per_angstrom": 0.062, "relaxation_settled": true, "thickest_mixed_layer_angstrom": 0.0, "contact_atoms": 128, "contact_atoms_over_3.6_angstrom_from_the_semiconductors": 80, "structure_from_the_learned_potential": {"lattice_angstrom": [[0.0, 5.545, 0.0], [-11.762, 0.0, 0.0], [2.434, 1.244, 41.341]], "species": ["Cr", "Cr", "Cr", "Cr", "Cr", "Cr", "Cr", "Cr", "B", "B", "B", "B", "B", "B", "B", "B", "B", "B", "B", "B", "B", "B", "B", "B", "Cr", "Cr", "Cr", "Cr", "Cr", "Cr", "Cr", "Cr", "Si", "Si", "Si", "Si", "Ge", "Ge", "Ge", "Ge", "Si", "Ge", "Ge", "Si", "Si", "Si", "Ge", "Si", "Si", "Ge", "Ge", "Si", "Si", "Si", "Ge", "Ge", "Ge", "Si", "Si", "Si", "Ge", "Ge", "Ge", "Si", "Si", "Si", "Ge", "Ge", "Ge", "Si", "Si", "Si", "Ge", "Ge", "Ge", "Si", "Si", "Si", "Ge", "Ge", "Ge", "Si", "Si", "Si", "Ge", "Ge", "Ge", "Si", "Si", "Si", "Ge", "Ge", "Ge", "Ge", "Ge", "Si", "Si", "Ge", "Si", "Si", "Si", "Ge", "Ge", "Ge", "Si", "Ge", "Ge", "Ge", "Ge", "Si", "Si", "Si", "Cr", "Cr", "Cr", "Cr", "Cr", "Cr", "Cr", "Cr", "B", "B", "B", "B", "B", "B", "B", "B", "B", "B", "B", "B", "B", "B", "B", "B", "Cr", "Cr", "Cr", "Cr", "Cr", "Cr", "Cr", "Cr", "Cr", "Cr", "Cr", "Cr", "Cr", "Cr", "Cr", "Cr", "B", "B", "B", "B", "B", "B", "B", "B", "B", "B", "B", "B", "B", "B", "B", "B", "Cr", "Cr", "Cr", "Cr", "Cr", "Cr", "Cr", "Cr", "Cr", "Cr", "Cr", "Cr", "Cr", "Cr", "Cr", "Cr", "B", "B", "B", "B", "B", "B", "B", "B", "B", "B", "B", "B", "B", "B", "B", "B", "Cr", "Cr", "Cr", "Cr", "Cr", "Cr", "Cr", "Cr"], "cartesian_positions_angstrom": [[-8.323, 2.014, -15.946], [-11.256, 2.014, -15.946], [-11.253, 4.781, -15.943], [-8.325, 4.781, -15.942], [-2.438, 4.785, -15.938], [-5.379, 4.785, -15.938], [-2.44, 2.021, -15.924], [-5.376, 2.021, -15.924], [-0.965, 0.627, -15.32], [-6.855, 0.627, -15.32], [-0.962, 3.401, -15.314], [-6.857, 3.401, -15.314], [-3.91, 0.634, -15.313], [-3.91, 3.403, -15.305], [-9.79, 0.611, -15.304], [-9.79, 3.407, -15.298], [-9.79, 2.005, -14.331], [-0.956, 4.787, -14.327], [-6.865, 4.788, -14.326], [-3.91, 4.793, -14.323], [-0.97, 2.015, -14.325], [-6.851, 2.015, -14.325], [-3.91, 2.022, -14.292], [-9.791, 4.784, -14.243], [-11.28, 0.645, -13.672], [-8.302, 0.646, -13.674], [-2.437, 0.626, -13.65], [-5.384, 0.626, -13.65], [-8.312, 3.374, -13.64], [-11.269, 3.373, -13.642], [-5.39, 3.416, -13.605], [-2.43, 3.415, -13.605], [-9.79, 2.011, -12.162], [-3.908, 1.978, -12.162], [-1.03, 2.005, -12.146], [-6.786, 2.006, -12.147], [-7.17, 4.734, -11.979], [-0.64, 4.728, -11.977], [-3.907, 4.698, -11.969], [-9.794, 1.223, -9.868], [-3.916, 0.247, -9.838], [-1.838, 1.522, -9.802], [-5.992, 1.522, -9.799], [-7.75, 5.47, -9.718], [-0.08, 5.471, -9.716], [-9.797, 2.684, -7.91], [-3.916, 4.265, -7.914], [-5.856, 2.843, -7.832], [-1.978, 2.842, -7.834], [-11.734, 4.098, -7.795], [-7.86, 4.1, -7.795], [0.005, 0.004, -5.878], [-7.843, 0.004, -5.877], [-3.919, 0.004, -5.886], [-1.967, 1.393, -5.897], [-9.798, 1.383, -5.887], [-5.868, 1.393, -5.896], [-9.802, 2.772, -3.921], [-5.881, 2.772, -3.921], [-1.96, 2.772, -3.921], [0.0, 4.158, -3.921], [-7.841, 4.158, -3.921], [-3.921, 4.158, -3.921], [-7.841, 0.0, -1.96], [-3.921, 0.0, -1.96], [0.0, 0.0, -1.96], [-9.802, 1.386, -1.96], [-5.881, 1.386, -1.96], [-1.96, 1.386, -1.96], [-5.881, 2.772, 0.0], [-1.96, 2.772, 0.0], [-9.802, 2.772, 0.0], [-7.841, 4.158, 0.0], [-3.921, 4.158, 0.0], [0.0, 4.158, 0.0], [-3.921, 0.0, 1.96], [0.0, 0.0, 1.96], [-7.841, 0.0, 1.96], [-5.881, 1.386, 1.96], [-1.96, 1.386, 1.96], [-9.802, 1.386, 1.96], [-1.96, 2.772, 3.921], [-9.802, 2.772, 3.921], [-5.881, 2.772, 3.921], [-3.921, 4.158, 3.921], [0.0, 4.158, 3.921], [-7.841, 4.158, 3.921], [-0.004, -0.003, 5.891], [-7.848, -0.0, 5.884], [-3.92, 0.0, 5.883], [-1.951, 1.392, 5.893], [-9.815, 1.39, 5.893], [-5.883, 1.371, 5.875], [-7.834, 4.094, 7.803], [-3.938, 4.095, 7.802], [-9.827, 2.813, 7.842], [-1.946, 2.815, 7.842], [-11.765, 4.231, 7.907], [-5.886, 2.711, 7.863], [-3.871, 5.42, 9.759], [-7.906, 5.42, 9.76], [-2.065, 1.44, 9.778], [-9.709, 1.442, 9.781], [-5.886, 1.245, 9.784], [-11.767, 0.148, 9.858], [-5.885, 4.561, 11.866], [-8.796, 4.62, 11.958], [-2.971, 4.627, 11.958], [-11.767, 4.578, 11.998], [-5.883, 1.875, 12.124], [-2.737, 1.892, 12.132], [-9.035, 1.893, 12.134], [-4.398, 3.243, 13.594], [-7.374, 3.242, 13.594], [-4.412, 0.498, 13.616], [-7.361, 0.497, 13.617], [-1.488, 3.285, 13.64], [-10.285, 3.284, 13.641], [-1.496, 0.474, 13.666], [-10.276, 0.473, 13.667], [-0.006, 1.874, 14.22], [-5.887, 4.64, 14.252], [-5.887, 1.87, 14.291], [-0.006, 4.658, 14.304], [-2.937, 1.874, 14.31], [-8.837, 1.874, 14.311], [-8.823, 4.647, 14.319], [-2.95, 4.648, 14.32], [-0.006, 3.254, 15.276], [-5.887, 3.262, 15.274], [-5.887, 0.479, 15.274], [-0.006, 0.503, 15.285], [-8.831, 3.259, 15.305], [-8.828, 0.489, 15.304], [-2.942, 3.26, 15.305], [-2.945, 0.49, 15.305], [-4.424, 4.642, 15.911], [-7.348, 4.642, 15.911], [-4.424, 1.874, 15.914], [-7.349, 1.874, 15.914], [-10.304, 1.879, 15.924], [-1.469, 1.879, 15.925], [-1.47, 4.648, 15.932], [-10.303, 4.647, 15.933], [-11.766, 3.26, 17.57], [-8.824, 3.26, 17.57], [-5.885, 3.259, 17.563], [-2.946, 3.26, 17.571], [-11.766, 0.489, 17.57], [-8.824, 0.488, 17.569], [-5.885, 0.487, 17.561], [-2.946, 0.488, 17.569], [-10.296, 1.874, 18.185], [-7.355, 1.873, 18.179], [-4.417, 1.873, 18.179], [-1.478, 1.874, 18.186], [-10.296, 4.646, 18.187], [-7.356, 4.645, 18.179], [-4.417, 4.645, 18.179], [-1.477, 4.646, 18.187], [-10.297, 3.259, 19.225], [-7.355, 3.259, 19.22], [-4.418, 3.259, 19.22], [-1.477, 3.26, 19.225], [-10.297, 0.488, 19.224], [-7.355, 0.487, 19.22], [-4.418, 0.487, 19.22], [-1.477, 0.488, 19.225], [-8.825, 1.873, 19.837], [-5.886, 1.873, 19.835], [-2.948, 1.873, 19.838], [-0.006, 1.874, 19.839], [-8.825, 4.646, 19.837], [-5.886, 4.646, 19.835], [-2.948, 4.646, 19.838], [-0.006, 4.646, 19.839], [-10.297, 3.259, 21.487], [-7.355, 3.258, 21.485], [-4.414, 3.259, 21.486], [-1.475, 3.259, 21.489], [-10.297, 0.487, 21.487], [-7.355, 0.486, 21.485], [-4.414, 0.487, 21.486], [-1.475, 0.487, 21.489], [-8.827, 1.872, 22.099], [-5.886, 1.872, 22.098], [-2.946, 1.873, 22.102], [-0.006, 1.873, 22.102], [-8.827, 4.644, 22.098], [-5.886, 4.644, 22.098], [-2.946, 4.644, 22.102], [-0.006, 4.644, 22.102], [-8.827, 3.258, 23.136], [-5.886, 3.258, 23.136], [-2.946, 3.259, 23.144], [-0.006, 3.259, 23.144], [-8.828, 0.486, 23.137], [-5.886, 0.486, 23.137], [-2.946, 0.486, 23.141], [-0.006, 0.486, 23.142], [-7.356, 1.871, 23.756], [-4.416, 1.873, 23.756], [-1.476, 1.874, 23.76], [-10.297, 1.873, 23.756], [-7.356, 4.644, 23.755], [-4.416, 4.645, 23.755], [-1.476, 4.646, 23.759], [-10.296, 4.644, 23.755]]}, "structure_relaxed_in_r2scan": {"lattice_angstrom": [[0.0, 5.545, 0.0], [-11.762, 0.0, 0.0], [2.437, 1.21, 41.352]], "species": ["Cr", "Cr", "Cr", "Cr", "Cr", "Cr", "Cr", "Cr", "B", "B", "B", "B", "B", "B", "B", "B", "B", "B", "B", "B", "B", "B", "B", "B", "Cr", "Cr", "Cr", "Cr", "Cr", "Cr", "Cr", "Cr", "Si", "Si", "Si", "Si", "Ge", "Ge", "Ge", "Ge", "Si", "Ge", "Ge", "Si", "Si", "Si", "Ge", "Si", "Si", "Ge", "Ge", "Si", "Si", "Si", "Ge", "Ge", "Ge", "Si", "Si", "Si", "Ge", "Ge", "Ge", "Si", "Si", "Si", "Ge", "Ge", "Ge", "Si", "Si", "Si", "Ge", "Ge", "Ge", "Si", "Si", "Si", "Ge", "Ge", "Ge", "Si", "Si", "Si", "Ge", "Ge", "Ge", "Si", "Si", "Si", "Ge", "Ge", "Ge", "Ge", "Ge", "Si", "Si", "Ge", "Si", "Si", "Si", "Ge", "Ge", "Ge", "Si", "Ge", "Ge", "Ge", "Ge", "Si", "Si", "Si", "Cr", "Cr", "Cr", "Cr", "Cr", "Cr", "Cr", "Cr", "B", "B", "B", "B", "B", "B", "B", "B", "B", "B", "B", "B", "B", "B", "B", "B", "Cr", "Cr", "Cr", "Cr", "Cr", "Cr", "Cr", "Cr", "Cr", "Cr", "Cr", "Cr", "Cr", "Cr", "Cr", "Cr", "B", "B", "B", "B", "B", "B", "B", "B", "B", "B", "B", "B", "B", "B", "B", "B", "Cr", "Cr", "Cr", "Cr", "Cr", "Cr", "Cr", "Cr", "Cr", "Cr", "Cr", "Cr", "Cr", "Cr", "Cr", "Cr", "B", "B", "B", "B", "B", "B", "B", "B", "B", "B", "B", "B", "B", "B", "B", "B", "Cr", "Cr", "Cr", "Cr", "Cr", "Cr", "Cr", "Cr"], "cartesian_positions_angstrom": [[-8.318, 2.042, -15.934], [-11.268, 2.042, -15.934], [-11.257, 4.814, -15.921], [-8.329, 4.814, -15.922], [-2.445, 4.821, -15.924], [-5.379, 4.821, -15.926], [-2.447, 2.053, -15.906], [-5.377, 2.053, -15.907], [-0.972, 0.66, -15.294], [-6.853, 0.66, -15.295], [-0.968, 3.434, -15.295], [-6.856, 3.434, -15.295], [-3.912, 0.673, -15.275], [-3.912, 3.436, -15.276], [-9.793, 0.645, -15.298], [-9.793, 3.436, -15.29], [-9.793, 2.038, -14.313], [-0.955, 4.819, -14.29], [-6.87, 4.819, -14.292], [-3.912, 4.828, -14.29], [-0.973, 2.047, -14.291], [-6.852, 2.047, -14.292], [-3.912, 2.057, -14.25], [-9.793, 4.813, -14.231], [-11.258, 0.676, -13.652], [-8.328, 0.676, -13.653], [-2.429, 0.651, -13.623], [-5.395, 0.651, -13.624], [-8.336, 3.398, -13.635], [-11.25, 3.397, -13.634], [-5.407, 3.469, -13.602], [-2.418, 3.469, -13.602], [-9.792, 2.06, -12.14], [-3.913, 2.077, -12.058], [-1.036, 2.048, -12.11], [-6.79, 2.047, -12.111], [-7.183, 4.748, -11.964], [-0.64, 4.747, -11.963], [-3.912, 4.72, -11.962], [-9.796, 1.222, -9.868], [-3.915, 0.227, -9.791], [-1.856, 1.509, -9.79], [-5.975, 1.509, -9.789], [-7.746, 5.473, -9.699], [-0.084, 5.474, -9.698], [-9.798, 2.665, -7.892], [-3.917, 4.225, -7.9], [-5.857, 2.82, -7.816], [-1.977, 2.821, -7.816], [-11.735, 4.078, -7.794], [-7.86, 4.078, -7.795], [0.01, -0.009, -5.88], [-7.847, -0.009, -5.88], [-3.918, -0.009, -5.888], [-1.966, 1.378, -5.891], [-9.799, 1.372, -5.877], [-5.871, 1.378, -5.891], [-9.802, 2.772, -3.921], [-5.881, 2.772, -3.921], [-1.96, 2.772, -3.921], [0.0, 4.158, -3.921], [-7.841, 4.158, -3.921], [-3.921, 4.158, -3.921], [-7.841, 0.0, -1.96], [-3.921, 0.0, -1.96], [0.0, 0.0, -1.96], [-9.802, 1.386, -1.96], [-5.881, 1.386, -1.96], [-1.96, 1.386, -1.96], [-5.881, 2.772, 0.0], [-1.96, 2.772, 0.0], [-9.802, 2.772, 0.0], [-7.841, 4.158, 0.0], [-3.921, 4.158, 0.0], [0.0, 4.158, 0.0], [-3.921, 0.0, 1.96], [0.0, 0.0, 1.96], [-7.841, 0.0, 1.96], [-5.881, 1.386, 1.96], [-1.96, 1.386, 1.96], [-9.802, 1.386, 1.96], [-1.96, 2.772, 3.921], [-9.802, 2.772, 3.921], [-5.881, 2.772, 3.921], [-3.921, 4.158, 3.921], [0.0, 4.158, 3.921], [-7.841, 4.158, 3.921], [-0.001, -0.0, 5.883], [-7.846, 0.01, 5.875], [-3.918, 0.01, 5.875], [-1.945, 1.396, 5.895], [-9.819, 1.396, 5.894], [-5.882, 1.378, 5.875], [-7.833, 4.107, 7.787], [-3.933, 4.107, 7.787], [-9.818, 2.82, 7.842], [-1.947, 2.82, 7.842], [-11.764, 4.239, 7.897], [-5.883, 2.737, 7.843], [-3.874, 5.438, 9.732], [-7.894, 5.437, 9.733], [-2.063, 1.444, 9.782], [-9.705, 1.443, 9.782], [-5.884, 1.273, 9.752], [-11.765, 0.146, 9.846], [-5.886, 4.53, 11.855], [-8.762, 4.617, 11.938], [-3.01, 4.619, 11.939], [-11.767, 4.61, 11.991], [-5.884, 1.888, 12.089], [-2.754, 1.902, 12.112], [-9.018, 1.902, 12.111], [-4.392, 3.23, 13.572], [-7.379, 3.229, 13.572], [-4.402, 0.495, 13.598], [-7.369, 0.496, 13.597], [-1.459, 3.286, 13.63], [-10.313, 3.286, 13.629], [-1.472, 0.465, 13.643], [-10.299, 0.465, 13.643], [-0.005, 1.872, 14.206], [-5.886, 4.635, 14.232], [-5.885, 1.864, 14.254], [-0.005, 4.651, 14.302], [-2.924, 1.871, 14.268], [-8.848, 1.872, 14.267], [-8.832, 4.641, 14.279], [-2.939, 4.641, 14.28], [-0.005, 3.247, 15.272], [-5.886, 3.253, 15.251], [-5.886, 0.476, 15.249], [-0.005, 0.501, 15.279], [-8.828, 3.254, 15.277], [-8.825, 0.486, 15.275], [-2.944, 3.254, 15.277], [-2.946, 0.486, 15.276], [-4.42, 4.636, 15.882], [-7.352, 4.636, 15.882], [-4.419, 1.868, 15.894], [-7.352, 1.868, 15.893], [-10.303, 1.873, 15.909], [-1.469, 1.873, 15.91], [-1.481, 4.644, 15.917], [-10.291, 4.644, 15.916], [-11.768, 3.257, 17.552], [-8.826, 3.256, 17.55], [-5.884, 3.254, 17.54], [-2.946, 3.256, 17.549], [-11.767, 0.484, 17.554], [-8.826, 0.483, 17.549], [-5.885, 0.484, 17.539], [-2.946, 0.484, 17.549], [-10.293, 1.87, 18.18], [-7.353, 1.869, 18.175], [-4.418, 1.87, 18.176], [-1.479, 1.871, 18.181], [-10.293, 4.642, 18.185], [-7.354, 4.642, 18.172], [-4.417, 4.642, 18.173], [-1.48, 4.642, 18.186], [-10.296, 3.256, 19.226], [-7.355, 3.257, 19.218], [-4.416, 3.257, 19.221], [-1.477, 3.256, 19.228], [-10.296, 0.485, 19.225], [-7.355, 0.484, 19.22], [-4.417, 0.484, 19.22], [-1.476, 0.485, 19.226], [-8.824, 1.871, 19.83], [-5.887, 1.871, 19.83], [-2.948, 1.87, 19.834], [-0.005, 1.87, 19.835], [-8.824, 4.642, 19.83], [-5.886, 4.642, 19.829], [-2.948, 4.644, 19.834], [-0.006, 4.643, 19.833], [-10.297, 3.258, 21.504], [-7.355, 3.257, 21.5], [-4.415, 3.257, 21.501], [-1.476, 3.258, 21.504], [-10.297, 0.484, 21.501], [-7.355, 0.486, 21.5], [-4.415, 0.485, 21.498], [-1.476, 0.485, 21.502], [-8.826, 1.87, 22.11], [-5.886, 1.87, 22.109], [-2.946, 1.872, 22.111], [-0.005, 1.872, 22.111], [-8.825, 4.644, 22.109], [-5.886, 4.644, 22.107], [-2.947, 4.643, 22.111], [-0.005, 4.643, 22.112], [-8.829, 3.257, 23.15], [-5.883, 3.258, 23.15], [-2.946, 3.257, 23.16], [-0.005, 3.258, 23.16], [-8.83, 0.484, 23.155], [-5.882, 0.484, 23.153], [-2.944, 0.486, 23.152], [-0.007, 0.486, 23.152], [-7.355, 1.871, 23.779], [-4.416, 1.87, 23.782], [-1.475, 1.87, 23.792], [-10.298, 1.87, 23.784], [-7.355, 4.643, 23.783], [-4.415, 4.645, 23.784], [-1.476, 4.646, 23.793], [-10.298, 4.645, 23.783]]}}, {"contact_face": "(010)", "contact_strains_percent": [1.4, -4.5], "area_angstrom2": 65.2, "formula": "B64Cr64Ge37Si41", "electron_barrier_eV": 0.57, "hole_barrier_eV": 0.47, "interface_energy_J_per_m2": 1.94, "rough_electron_barriers_at_the_semiconductors_upper_and_lower_faces_from_the_field_in_its_middle_eV": [0.48, 0.65], "depth_of_the_deepest_atom_whose_bonding_differs_from_the_bulks_angstrom": 3.8, "k_mesh": [6, 2, 1], "largest_force_eV_per_angstrom": 0.085, "relaxation_settled": true, "thickest_mixed_layer_angstrom": 0.0, "contact_atoms": 128, "contact_atoms_over_3.6_angstrom_from_the_semiconductors": 82, "structure_from_the_learned_potential": {"lattice_angstrom": [[0.0, 5.545, 0.0], [-11.762, 0.0, 0.0], [5.581, -1.042, 39.742]], "species": ["Cr", "Cr", "Cr", "Cr", "Cr", "Cr", "Cr", "Cr", "B", "B", "B", "B", "B", "B", "B", "B", "B", "B", "B", "B", "B", "B", "B", "B", "Cr", "Cr", "Cr", "Cr", "Cr", "Cr", "Cr", "Cr", "Si", "Si", "Si", "Si", "Si", "Ge", "Ge", "Ge", "Ge", "Si", "Ge", "Ge", "Si", "Si", "Si", "Ge", "Si", "Si", "Ge", "Ge", "Si", "Si", "Si", "Ge", "Ge", "Ge", "Si", "Si", "Si", "Ge", "Ge", "Ge", "Si", "Si", "Si", "Ge", "Ge", "Ge", "Si", "Si", "Si", "Ge", "Ge", "Ge", "Si", "Si", "Si", "Ge", "Ge", "Ge", "Si", "Si", "Si", "Ge", "Ge", "Ge", "Si", "Si", "Si", "Ge", "Ge", "Ge", "Ge", "Ge", "Ge", "Si", "Si", "Si", "Si", "Ge", "Ge", "Ge", "Ge", "Si", "Si", "Si", "Si", "Si", "Cr", "Cr", "Cr", "Cr", "Cr", "Cr", "Cr", "Cr", "B", "B", "B", "B", "B", "B", "B", "B", "B", "B", "B", "B", "B", "B", "B", "B", "Cr", "Cr", "Cr", "Cr", "Cr", "Cr", "Cr", "Cr", "Cr", "Cr", "Cr", "Cr", "Cr", "Cr", "Cr", "Cr", "B", "B", "B", "B", "B", "B", "B", "B", "B", "B", "B", "B", "B", "B", "B", "B", "Cr", "Cr", "Cr", "Cr", "Cr", "Cr", "Cr", "Cr", "Cr", "Cr", "Cr", "Cr", "Cr", "Cr", "Cr", "Cr", "B", "B", "B", "B", "B", "B", "B", "B", "B", "B", "B", "B", "B", "B", "B", "B", "Cr", "Cr", "Cr", "Cr", "Cr", "Cr", "Cr", "Cr"], "cartesian_positions_angstrom": [[-11.75, 0.569, -15.974], [-2.931, 0.565, -15.971], [-8.806, 0.565, -15.97], [-8.806, 3.336, -15.968], [-2.931, 3.336, -15.968], [-11.749, 3.337, -15.969], [-5.869, 0.559, -15.957], [-5.869, 3.335, -15.954], [-10.279, 4.723, -15.319], [-1.46, 4.723, -15.319], [-10.282, 1.954, -15.312], [-1.456, 1.954, -15.312], [-4.397, 1.948, -15.304], [-7.341, 1.948, -15.303], [-4.403, 4.72, -15.299], [-7.336, 4.72, -15.299], [-11.75, 4.729, -14.366], [-2.932, 4.725, -14.358], [-8.807, 4.724, -14.358], [-5.87, 1.944, -14.346], [-8.82, 1.952, -14.346], [-2.919, 1.952, -14.347], [-11.751, 1.958, -14.328], [-5.869, 4.716, -14.31], [-10.278, 0.562, -13.656], [-1.461, 0.562, -13.658], [-7.348, 0.57, -13.632], [-4.391, 0.57, -13.633], [-1.461, 3.352, -13.62], [-10.277, 3.352, -13.62], [-7.349, 3.321, -13.603], [-4.389, 3.322, -13.602], [-11.746, 1.923, -12.18], [-5.866, 1.975, -12.142], [-8.944, 1.949, -12.148], [-2.788, 1.949, -12.148], [-5.864, 4.719, -12.143], [-11.748, 4.65, -11.972], [-3.074, 4.661, -11.951], [-8.662, 4.656, -11.952], [-5.873, 1.25, -9.827], [-11.757, 0.204, -9.83], [-2.07, 1.48, -9.79], [-9.68, 1.482, -9.793], [-7.887, 5.45, -9.745], [-3.864, 5.448, -9.746], [-5.877, 2.706, -7.888], [-11.757, 4.24, -7.905], [-1.943, 2.829, -7.837], [-9.812, 2.828, -7.838], [-3.937, 4.108, -7.799], [-7.816, 4.108, -7.8], [0.002, -0.001, -5.888], [-7.838, 0.005, -5.878], [-3.921, 0.006, -5.877], [-1.947, 1.392, -5.895], [-9.808, 1.392, -5.895], [-5.878, 1.382, -5.883], [-9.802, 2.772, -3.921], [-5.881, 2.772, -3.921], [-1.96, 2.772, -3.921], [0.0, 4.158, -3.921], [-7.841, 4.158, -3.921], [-3.921, 4.158, -3.921], [-7.841, 0.0, -1.96], [-3.921, 0.0, -1.96], [0.0, 0.0, -1.96], [-9.802, 1.386, -1.96], [-5.881, 1.386, -1.96], [-1.96, 1.386, -1.96], [-5.881, 2.772, 0.0], [-1.96, 2.772, 0.0], [-9.802, 2.772, 0.0], [-7.841, 4.158, 0.0], [-3.921, 4.158, 0.0], [0.0, 4.158, 0.0], [-3.921, 0.0, 1.96], [0.0, 0.0, 1.96], [-7.841, 0.0, 1.96], [-5.881, 1.386, 1.96], [-1.96, 1.386, 1.96], [-9.802, 1.386, 1.96], [-1.96, 2.772, 3.921], [-9.802, 2.772, 3.921], [-5.881, 2.772, 3.921], [-3.921, 4.158, 3.921], [0.0, 4.158, 3.921], [-7.841, 4.158, 3.921], [-0.032, 0.012, 5.812], [-7.82, 0.033, 5.927], [-3.908, 0.012, 5.874], [-1.984, 1.423, 5.942], [-9.839, 1.394, 5.913], [-5.818, 1.418, 5.896], [-0.028, 4.1, 7.681], [-7.802, 4.197, 7.92], [-3.894, 4.271, 7.885], [-7.76, 1.622, 8.449], [-1.973, 2.759, 8.027], [-5.685, 2.651, 8.016], [-9.888, 2.636, 8.059], [-0.324, 0.685, 8.998], [-4.597, 5.096, 10.248], [-7.566, 5.065, 10.333], [-10.403, 4.983, 10.38], [-4.838, 2.279, 10.456], [-1.85, 5.012, 10.492], [-1.888, 2.389, 10.456], [-10.426, 2.32, 10.502], [-7.642, 2.298, 10.63], [-3.248, 0.919, 11.92], [-0.292, 3.664, 11.941], [-3.275, 3.683, 11.962], [-0.294, 0.92, 11.859], [-9.078, 3.675, 12.039], [-9.092, 0.906, 12.018], [-6.172, 3.678, 11.995], [-6.178, 0.897, 11.999], [-1.766, 5.077, 12.634], [-4.714, 2.29, 12.678], [-10.583, 5.07, 12.676], [-1.772, 2.292, 12.652], [-4.709, 5.067, 12.705], [-7.631, 2.284, 12.744], [-10.575, 2.291, 12.679], [-7.634, 5.062, 12.745], [-3.228, 5.072, 13.634], [-3.234, 2.294, 13.633], [-0.3, 5.07, 13.607], [-0.299, 2.291, 13.609], [-9.118, 5.068, 13.687], [-9.117, 2.29, 13.69], [-6.161, 2.292, 13.678], [-6.164, 5.064, 13.685], [-1.762, 3.684, 14.279], [-1.758, 0.909, 14.273], [-4.69, 0.91, 14.312], [-4.693, 3.679, 14.316], [-10.602, 3.681, 14.305], [-10.606, 0.908, 14.298], [-7.631, 3.677, 14.341], [-7.631, 0.905, 14.342], [-9.117, 2.293, 15.935], [-9.116, 5.065, 15.935], [-0.295, 2.294, 15.91], [-0.295, 5.066, 15.91], [-3.225, 2.294, 15.917], [-3.226, 5.066, 15.917], [-6.165, 2.293, 15.939], [-6.165, 5.066, 15.94], [-10.587, 0.907, 16.566], [-10.587, 3.68, 16.568], [-1.76, 0.907, 16.559], [-1.76, 3.68, 16.56], [-4.695, 0.908, 16.574], [-4.695, 3.679, 16.575], [-7.642, 0.907, 16.583], [-7.642, 3.679, 16.583], [-9.117, 0.908, 17.591], [-9.117, 3.68, 17.591], [-0.294, 0.908, 17.577], [-0.294, 3.68, 17.577], [-3.226, 0.908, 17.581], [-3.226, 3.68, 17.581], [-6.168, 0.908, 17.595], [-6.168, 3.68, 17.595], [-10.589, 5.066, 18.23], [-10.589, 2.294, 18.231], [-1.758, 5.067, 18.227], [-1.758, 2.294, 18.227], [-4.692, 5.067, 18.233], [-4.692, 2.294, 18.233], [-7.642, 5.066, 18.237], [-7.642, 2.294, 18.237], [-9.114, 0.908, 19.854], [-9.114, 3.68, 19.854], [-0.29, 0.908, 19.852], [-0.29, 3.68, 19.852], [-3.225, 0.908, 19.852], [-3.225, 3.68, 19.852], [-6.168, 0.908, 19.854], [-6.168, 3.68, 19.854], [-10.583, 5.066, 20.499], [-10.583, 2.294, 20.5], [-1.758, 5.066, 20.499], [-1.758, 2.294, 20.5], [-4.698, 5.066, 20.497], [-4.698, 2.294, 20.498], [-7.641, 5.066, 20.497], [-7.641, 2.294, 20.498], [-9.113, 5.067, 21.512], [-9.113, 2.294, 21.513], [-0.29, 5.066, 21.516], [-0.29, 2.294, 21.516], [-3.228, 5.067, 21.512], [-3.228, 2.294, 21.513], [-6.17, 5.067, 21.511], [-6.17, 2.295, 21.512], [-10.582, 3.68, 22.164], [-10.583, 0.908, 22.163], [-1.757, 3.681, 22.164], [-1.756, 0.908, 22.163], [-4.697, 3.682, 22.157], [-4.697, 0.909, 22.159], [-7.64, 3.681, 22.157], [-7.641, 0.909, 22.159]]}, "structure_relaxed_in_r2scan": {"lattice_angstrom": [[0.0, 5.545, 0.0], [-11.762, 0.0, 0.0], [5.576, -1.037, 39.731]], "species": ["Cr", "Cr", "Cr", "Cr", "Cr", "Cr", "Cr", "Cr", "B", "B", "B", "B", "B", "B", "B", "B", "B", "B", "B", "B", "B", "B", "B", "B", "Cr", "Cr", "Cr", "Cr", "Cr", "Cr", "Cr", "Cr", "Si", "Si", "Si", "Si", "Si", "Ge", "Ge", "Ge", "Ge", "Si", "Ge", "Ge", "Si", "Si", "Si", "Ge", "Si", "Si", "Ge", "Ge", "Si", "Si", "Si", "Ge", "Ge", "Ge", "Si", "Si", "Si", "Ge", "Ge", "Ge", "Si", "Si", "Si", "Ge", "Ge", "Ge", "Si", "Si", "Si", "Ge", "Ge", "Ge", "Si", "Si", "Si", "Ge", "Ge", "Ge", "Si", "Si", "Si", "Ge", "Ge", "Ge", "Si", "Si", "Si", "Ge", "Ge", "Ge", "Ge", "Ge", "Ge", "Si", "Si", "Si", "Si", "Ge", "Ge", "Ge", "Ge", "Si", "Si", "Si", "Si", "Si", "Cr", "Cr", "Cr", "Cr", "Cr", "Cr", "Cr", "Cr", "B", "B", "B", "B", "B", "B", "B", "B", "B", "B", "B", "B", "B", "B", "B", "B", "Cr", "Cr", "Cr", "Cr", "Cr", "Cr", "Cr", "Cr", "Cr", "Cr", "Cr", "Cr", "Cr", "Cr", "Cr", "Cr", "B", "B", "B", "B", "B", "B", "B", "B", "B", "B", "B", "B", "B", "B", "B", "B", "Cr", "Cr", "Cr", "Cr", "Cr", "Cr", "Cr", "Cr", "Cr", "Cr", "Cr", "Cr", "Cr", "Cr", "Cr", "Cr", "B", "B", "B", "B", "B", "B", "B", "B", "B", "B", "B", "B", "B", "B", "B", "B", "Cr", "Cr", "Cr", "Cr", "Cr", "Cr", "Cr", "Cr"], "cartesian_positions_angstrom": [[-11.751, 0.568, -15.961], [-2.933, 0.564, -15.959], [-8.808, 0.563, -15.959], [-8.808, 3.334, -15.958], [-2.932, 3.334, -15.958], [-11.751, 3.334, -15.957], [-5.87, 0.559, -15.944], [-5.87, 3.332, -15.942], [-10.278, 4.726, -15.304], [-1.463, 4.727, -15.305], [-10.284, 1.948, -15.282], [-1.456, 1.948, -15.282], [-4.398, 1.943, -15.278], [-7.343, 1.943, -15.277], [-4.406, 4.72, -15.267], [-7.335, 4.72, -15.268], [-11.751, 4.731, -14.335], [-2.931, 4.724, -14.325], [-8.809, 4.724, -14.325], [-5.87, 1.939, -14.298], [-8.819, 1.947, -14.31], [-2.922, 1.947, -14.31], [-11.751, 1.951, -14.298], [-5.87, 4.717, -14.28], [-10.273, 0.556, -13.635], [-1.468, 0.556, -13.635], [-7.346, 0.566, -13.607], [-4.395, 0.566, -13.607], [-1.464, 3.357, -13.63], [-10.277, 3.358, -13.629], [-7.352, 3.314, -13.59], [-4.389, 3.314, -13.589], [-11.751, 1.981, -12.088], [-5.871, 1.992, -12.104], [-8.937, 1.965, -12.112], [-2.804, 1.965, -12.113], [-5.868, 4.664, -12.046], [-11.751, 4.656, -11.979], [-3.089, 4.679, -11.945], [-8.65, 4.678, -11.945], [-5.877, 1.32, -9.773], [-11.757, 0.21, -9.817], [-2.097, 1.441, -9.772], [-9.658, 1.444, -9.773], [-7.83, 5.441, -9.741], [-3.926, 5.438, -9.745], [-5.879, 2.744, -7.835], [-11.76, 4.211, -7.919], [-1.951, 2.817, -7.835], [-9.807, 2.817, -7.835], [-3.934, 4.115, -7.787], [-7.824, 4.114, -7.786], [0.001, -0.017, -5.901], [-7.843, 0.011, -5.872], [-3.916, 0.011, -5.873], [-1.944, 1.388, -5.894], [-9.815, 1.388, -5.893], [-5.879, 1.376, -5.873], [-9.802, 2.772, -3.921], [-5.881, 2.772, -3.921], [-1.96, 2.772, -3.921], [0.0, 4.158, -3.921], [-7.841, 4.158, -3.921], [-3.921, 4.158, -3.921], [-7.841, 0.0, -1.96], [-3.921, 0.0, -1.96], [0.0, 0.0, -1.96], [-9.802, 1.386, -1.96], [-5.881, 1.386, -1.96], [-1.96, 1.386, -1.96], [-5.881, 2.772, 0.0], [-1.96, 2.772, 0.0], [-9.802, 2.772, 0.0], [-7.841, 4.158, 0.0], [-3.921, 4.158, 0.0], [0.0, 4.158, 0.0], [-3.921, 0.0, 1.96], [0.0, 0.0, 1.96], [-7.841, 0.0, 1.96], [-5.881, 1.386, 1.96], [-1.96, 1.386, 1.96], [-9.802, 1.386, 1.96], [-1.96, 2.772, 3.921], [-9.802, 2.772, 3.921], [-5.881, 2.772, 3.921], [-3.921, 4.158, 3.921], [0.0, 4.158, 3.921], [-7.841, 4.158, 3.921], [-0.029, 0.012, 5.809], [-7.797, 0.049, 5.944], [-3.895, -0.001, 5.862], [-1.982, 1.413, 5.922], [-9.842, 1.382, 5.906], [-5.784, 1.413, 5.889], [-0.003, 4.073, 7.659], [-7.761, 4.175, 7.935], [-3.88, 4.282, 7.903], [-7.732, 1.578, 8.419], [-1.934, 2.72, 8.012], [-5.639, 2.634, 8.016], [-9.844, 2.633, 8.038], [-0.404, 0.683, 8.97], [-4.632, 5.116, 10.234], [-7.573, 5.054, 10.36], [-10.406, 4.966, 10.333], [-4.819, 2.242, 10.425], [-1.88, 5.005, 10.474], [-1.924, 2.391, 10.449], [-10.43, 2.308, 10.448], [-7.631, 2.285, 10.599], [-3.27, 0.925, 11.914], [-0.294, 3.668, 11.91], [-3.282, 3.69, 11.952], [-0.309, 0.923, 11.789], [-9.079, 3.679, 12.01], [-9.089, 0.908, 11.989], [-6.176, 3.68, 11.967], [-6.181, 0.899, 12.01], [-1.774, 5.082, 12.612], [-4.722, 2.294, 12.662], [-10.588, 5.076, 12.636], [-1.777, 2.297, 12.627], [-4.717, 5.073, 12.682], [-7.635, 2.289, 12.714], [-10.579, 2.288, 12.644], [-7.638, 5.065, 12.728], [-3.235, 5.076, 13.613], [-3.241, 2.3, 13.617], [-0.302, 5.079, 13.561], [-0.302, 2.295, 13.577], [-9.126, 5.071, 13.658], [-9.123, 2.292, 13.654], [-6.17, 2.298, 13.656], [-6.17, 5.065, 13.668], [-1.766, 3.688, 14.276], [-1.757, 0.914, 14.27], [-4.7, 0.913, 14.317], [-4.702, 3.684, 14.312], [-10.602, 3.684, 14.292], [-10.612, 0.91, 14.288], [-7.642, 3.68, 14.33], [-7.644, 0.909, 14.335], [-9.124, 2.296, 15.917], [-9.12, 5.068, 15.919], [-0.3, 2.298, 15.893], [-0.299, 5.068, 15.889], [-3.231, 2.297, 15.905], [-3.233, 5.069, 15.903], [-6.172, 2.297, 15.924], [-6.174, 5.069, 15.927], [-10.593, 0.91, 16.564], [-10.592, 3.683, 16.566], [-1.764, 0.911, 16.558], [-1.764, 3.684, 16.561], [-4.7, 0.911, 16.578], [-4.7, 3.683, 16.577], [-7.649, 0.911, 16.583], [-7.649, 3.682, 16.582], [-9.124, 0.911, 17.585], [-9.123, 3.683, 17.586], [-0.298, 0.911, 17.57], [-0.298, 3.683, 17.572], [-3.229, 0.911, 17.578], [-3.23, 3.683, 17.578], [-6.174, 0.911, 17.593], [-6.174, 3.683, 17.593], [-10.594, 5.07, 18.219], [-10.593, 2.296, 18.219], [-1.763, 5.07, 18.216], [-1.764, 2.297, 18.218], [-4.697, 5.07, 18.224], [-4.698, 2.297, 18.224], [-7.651, 5.07, 18.227], [-7.651, 2.297, 18.226], [-9.12, 0.91, 19.86], [-9.121, 3.682, 19.859], [-0.295, 0.911, 19.858], [-0.296, 3.683, 19.857], [-3.232, 0.911, 19.859], [-3.231, 3.683, 19.857], [-6.175, 0.912, 19.86], [-6.175, 3.683, 19.857], [-10.59, 5.069, 20.5], [-10.589, 2.297, 20.501], [-1.762, 5.069, 20.499], [-1.762, 2.297, 20.5], [-4.703, 5.069, 20.498], [-4.703, 2.297, 20.498], [-7.647, 5.069, 20.497], [-7.647, 2.297, 20.498], [-9.118, 5.069, 21.506], [-9.118, 2.297, 21.507], [-0.295, 5.068, 21.51], [-0.295, 2.298, 21.51], [-3.233, 5.069, 21.505], [-3.233, 2.297, 21.506], [-6.175, 5.07, 21.506], [-6.175, 2.296, 21.505], [-10.586, 3.682, 22.178], [-10.591, 0.91, 22.173], [-1.765, 3.683, 22.178], [-1.76, 0.911, 22.173], [-4.704, 3.684, 22.165], [-4.701, 0.912, 22.171], [-7.646, 3.684, 22.164], [-7.649, 0.911, 22.171]]}}], "run_times": ["structure search with the learned potential PET-MAD, 8 runs (127 to 262 atoms): 474 to 1,467 s each on 16 vCPUs (AMD EPYC, Intel Xeon).", "r²SCAN relaxation in our DFT code, 2 runs (206 to 208 atoms): 305 to 331 s each on 16 vCPUs (Intel Xeon).", "r²SCAN single point in our DFT code (208 atoms): 1,076 s on 16 vCPUs (AMD EPYC).", "r²SCAN single point in our DFT code (206 atoms): 270 s on 16 vCPUs (Intel Xeon)."]}